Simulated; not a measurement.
{"formula": "MoRh7", "space_group": "Fm-3m", "property": "relaxed structure and formation energy", "method": {"name": "r²SCAN", "program": "dft", "known_error": "On alloys and other crystals with few anions or none in our tests, it missed measured formation enthalpies by 0.05 eV per atom and volumes by 1.5% on average. Its competing phases and elements may have used any of our builds. Put on one zero, their energies agreed within 0.13 meV per atom in nine of ten, but about one magnetic run in fifty ended in another state."}, "notes": ["A learned potential took the relaxation's first steps, and DFT finished it. No distortion of lower symmetry was looked for, except any that an order of spins or orbitals brings, so the crystal may be unstable against one.", "The hull is built from a list of measured and predicted phases of these elements, in the same method. Most of those were relaxed by a learned potential and then loosely by DFT, which in a few left the potential's cell as it was.", "In our tests the cohesive energies of 22 transition metals missed by 0.4 eV per atom on average, and a compound carries its elements' errors in proportion.", "The states at the Fermi level are averaged over about 0.1 eV.", "A label such as Rh1 counts that element's sites, in the structure's order.", "The formation energy is relative to bcc Mo and fcc Rh.", "Our list of phases has no other structure of this formula, so none was compared."], "structure": {"cell": {"a": 7.631}, "sites": [["Mo", "4a", 0, 0, 0], ["Rh", "4b", 0.5, 0.5, 0.5], ["Rh", "24d", 0, 0.25, 0.25]], "relaxed_in": "r²SCAN", "before_relaxation": {"source": "a calculated one from the Alexandria database", "space_group": "Fm-3m", "cell": {"a": 7.707}, "sites": [["Mo", "4a", 0, 0, 0], ["Rh", "4b", 0.5, 0.5, 0.5], ["Rh", "24d", 0, 0.25, 0.25]]}}, "values": {"formation_energy_eV_per_atom": -0.093, "energy_above_hull_meV_per_atom": 56, "cohesive_energy_eV_per_atom": 5.56, "band_gap_eV": 0.0, "states_at_fermi_level_per_eV_per_atom": 1.01, "unenhanced_sommerfeld_coefficient_mJ_per_K2_per_mol_of_atoms": 2.39, "density_g_per_cm3": 12.2, "volume_Å3_per_atom": 13.89, "magnetic_order": "none", "dimensions_of_bonding": 3, "is_polar": false, "nearest_neighbours_Å": {"Mo–Rh": 2.7, "Rh–Rh": 2.7}, "neighbours": {"Mo": "12 Rh at 2.70 Å [cuboctahedron]", "Rh1": "12 Rh at 2.70 Å [cuboctahedron]", "Rh2": "2 Mo at 2.70 Å and 10 Rh at 2.70 Å [cuboctahedron]"}, "lowest_mixture_of_other_formulas": [{"formula": "MoRh8", "space_group": "I4/mmm", "share_of_atoms": 0.9, "formation_energy_eV_per_atom": -0.137, "structure_is_from": "OQMD"}, {"formula": "MoRh3", "space_group": "P6_3/mmc", "share_of_atoms": 0.1, "formation_energy_eV_per_atom": -0.262, "structure_is_from": "the Materials Project"}], "energy_above_that_mixture_meV_per_atom": 56}, "notes_on_the_results": {"notes": ["No lower state came from starting with parallel or opposed spins."]}, "run_times": {"relaxation_and_ground_state": ["The learned potential PET-MAD, first guess at the structure, which DFT may not use (8 atoms): 11 s on 4 vCPUs (AMD EPYC).", "r²SCAN single point, 15 runs: from 5 s (8 atoms, 7×7×7 k-mesh, light settings) to 33 s (16 atoms, 216 k-points, spin-polarised, light settings) on 4 vCPUs (AMD EPYC), summing to 2.5 min.", "r²SCAN single point (16 atoms, 256 k-points, spin-polarised, light settings): 12 s on 16 vCPUs (AMD EPYC).", "r²SCAN relaxation (8 atoms, 7×7×7 k-mesh, 4 steps): 7 s on 4 vCPUs (AMD EPYC).", "r²SCAN single point with band energies (8 atoms, 432 k-points, bands at 72 k-points): 11 s on 4 vCPUs (AMD EPYC).", "Together these used 15 vCPU-minutes."]}}